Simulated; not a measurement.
{"formula": "Pd7Ga3", "space_group": "C2/m", "property": "phonon spectrum", "method": {"name": "harmonic phonons by finite displacements in r²SCAN", "program": "The DFT code for the forces and phonopy 4.13 for the interpolation, with our own scripts for the force constants and sums", "known_error": "In our tests on crystals that r²SCAN makes metals without moments, the entropy at 298 K was typically 2% from the measured one and at worst 13% too low (13 crystals), the highest optical frequency at Γ, without any longitudinal shift, typically 4% and at worst 14% (14), and the zone's boundary wasn't tested."}, "notes": ["The force constants are from frozen waves at 14 distinct wavevectors, on a superlattice that is at least 10 Å across.", "The k-mesh stands for a supercell 44 Å across, and not the 48 or more that we aim at in a metal, to keep within our limits on one calculation's memory and time.", "The electrons are smeared by 0.15 eV, which weakens any anomaly that comes from the Fermi surface.", "The sums over the modes are given whether or not the crystal survives to each temperature, and leave out anharmonicity, thermal expansion and the electrons' part.", "The k-points can move a metal's low modes far: in our tests a denser mesh raised one by half in one metal, and made a large imaginary one real in another.", "An instability that the Fermi surface causes between the calculated wavevectors could be missed, as could a weak one to a uniform strain.", "The Debye temperature is that of a Debye spectrum with the same mean frequency, and can lie far from the usual one, which rests on the sound waves.", "The dispersion's lines are in the reciprocal axes of the conventional cell, and run from Γ up to the wave that doubles the primitive cell. A point with * is interpolated, which is least sure for the lowest branches, and can make a real mode imaginary.", "Wavevectors q are in the reciprocal axes of the conventional cell."], "structure": {"cell": {"a": 13.609, "b": 4.073, "c": 5.474, "beta": 105.06}, "sites": [["Pd", "2a", 0, 0, 0], ["Pd", "4i", 0.206, 0, 0.6382], ["Pd", "4i", 0.3735, 0, 0.1121], ["Pd", "4i", 0.4185, 0, 0.643], ["Ga", "2c", 0, 0, 0.5], ["Ga", "4i", 0.1911, 0, 0.1641]], "relaxed_in": "r²SCAN", "starting_structure": "a calculated one from the Materials Project"}, "values": {"has_imaginary_modes": false, "highest_frequency_cm-1": 235, "optical_frequencies_at_gamma_cm-1": [66, 87, 94, 97, 100, 105, 106, 113, 115, 122, 126, 131, 144, 151, 157, 158, 168, 175, 180, 190, 192, 197, 202, 212, 213, 222, 222], "frequencies_at_zone_boundary_cm-1": {"q = (1, 0, 0)": [46, 48, 59, 60, 60, 94, 100, 100, 103, 109, 112, 122, 127, 128, 128, 129, 149, 150, 151, 161, 172, 177, 191, 195, 198, 201, 208, 217, 227, 228], "q = (1/2, 1/2, 1/2)": [47, 57, 63, 68, 90, 94, 98, 100, 107, 114, 116, 120, 127, 130, 133, 139, 141, 150, 159, 170, 176, 179, 189, 191, 202, 215, 217, 218, 221, 231], "q = (1/2, 1/2, 0)": [47, 50, 73, 82, 83, 86, 89, 97, 99, 100, 110, 111, 120, 126, 130, 138, 139, 147, 160, 160, 171, 173, 188, 199, 204, 214, 219, 223, 226, 235], "q = (1, 0, 1/2)": [57, 66, 75, 76, 82, 85, 89, 100, 103, 109, 111, 120, 126, 138, 142, 151, 153, 159, 165, 166, 169, 169, 186, 187, 195, 202, 213, 217, 217, 228], "q = (0, 0, 1/2)": [59, 59, 66, 74, 87, 90, 93, 99, 100, 111, 119, 122, 125, 130, 142, 148, 152, 158, 164, 174, 176, 179, 181, 187, 194, 207, 210, 216, 216, 224]}, "dispersion_cm-1": {"(ζ, 0, 0)": {"ζ = 0": [0, 0, 0, 66, 87, 94, 97, 100, 105, 106, 113, 115, 122, 126, 131, 144, 151, 157, 157, 168, 175, 180, 190, 192, 197, 202, 212, 213, 222, 222], "ζ = 1/2": [25, 30, 58, 62, 75, 84, 93, 103, 105, 108, 116, 116, 121, 130, 139, 140, 140, 152, 160, 166, 172, 176, 193, 194, 197, 201, 210, 214, 226, 226], "ζ = 1": [46, 48, 59, 60, 60, 94, 100, 100, 103, 109, 112, 122, 127, 128, 128, 129, 149, 150, 151, 161, 172, 177, 191, 195, 198, 201, 208, 217, 227, 228]}, "(0, ζ, 0)": {"ζ = 0": [0, 0, 0, 66, 87, 94, 97, 100, 105, 106, 113, 115, 122, 126, 131, 144, 151, 157, 157, 168, 175, 180, 190, 192, 197, 202, 212, 213, 222, 222], "ζ = 1/2": [48, 53, 68, 81, 84, 86, 93, 98, 101, 104, 106, 112, 113, 119, 133, 136, 147, 149, 160, 161, 166, 176, 191, 195, 205, 213, 221, 223, 228, 234], "ζ = 1": [46, 48, 59, 60, 60, 94, 100, 100, 103, 109, 112, 122, 127, 128, 128, 129, 149, 150, 151, 161, 172, 177, 191, 195, 198, 201, 208, 217, 227, 228]}, "(0, 0, ζ)": {"ζ = 0": [0, 0, 0, 66, 87, 94, 97, 100, 105, 106, 113, 115, 122, 126, 131, 144, 151, 157, 157, 168, 175, 180, 190, 192, 197, 202, 212, 213, 222, 222], "ζ = 1/4*": [32, 38, 64, 73, 87, 90, 95, 98, 106, 108, 110, 114, 123, 125, 139, 150, 152, 160, 165, 169, 171, 177, 186, 191, 195, 205, 211, 213, 220, 223], "ζ = 1/2": [59, 59, 66, 74, 87, 90, 93, 99, 100, 111, 119, 122, 125, 130, 142, 148, 152, 158, 164, 174, 176, 179, 181, 187, 194, 207, 210, 216, 216, 224]}}, "density_of_states": {"bin_width_cm-1": 20, "percent_of_modes": [0, 1, 6, 8, 11, 13, 13, 11, 11, 9, 11, 7]}, "mean_frequency_cm-1": 141, "mean_frequency_by_element_cm-1": {"Pd": 134, "Ga": 156}, "debye_temperature_of_the_mean_frequency_K": 270, "widest_gap_cm-1": 0, "zero_point_energy_meV_per_atom": 26.1, "vibrational_free_energy_meV_per_atom": {"50 K": 25, "100 K": 21, "200 K": -1, "298 K": -35, "600 K": -181, "1000 K": -435}, "vibrational_entropy_J_per_K_mol_atoms": {"50 K": 4.4, "100 K": 13.7, "200 K": 28.0, "298 K": 37.3, "600 K": 54.3, "1000 K": 67.0}, "isochoric_heat_capacity_J_per_K_mol_atoms": {"50 K": 8.9, "100 K": 17.7, "200 K": 22.7, "298 K": 23.9, "600 K": 24.7, "1000 K": 24.8}, "isochoric_specific_heat_at_298_K_J_per_g_K": 0.25, "mean_on_site_force_constant_N_per_m": {"Pd": 128, "Ga": 114}, "rms_displacement_along_one_axis_at_298_K_Å": {"Pd": 0.084, "Ga": 0.094}, "rms_displacement_along_one_axis_at_0_K_Å": {"Pd": 0.038, "Ga": 0.044}, "rms_displacement_by_axis_at_298_K_Å": {"Pd": {"a": 0.083, "b": 0.082, "c": 0.086}, "Ga": {"a": 0.089, "b": 0.082, "c": 0.108}}}, "ground_state": {"method": "r²SCAN", "program": "dft", "energy_above_hull_meV_per_atom": 1, "magnetic_order": "none"}, "notes_on_the_results": {"notes": ["The zone's boundary is listed only where a wave doubles the cell. The softest mode there has 64% of its kinetic energy on Pd and 36% on Ga, and moves the atoms mostly along c. Ga moves furthest.", "The spectrum has no gap wider than 6 cm⁻¹."]}, "run_times": {"this_property": ["r²SCAN single point, 186 runs: from 13 s (10 atoms, 480 k-points) to 6.8 min (40 atoms, 120 k-points) on 16 vCPUs, summing to 7.2 h.", "phonopy, phonon spectrum and thermal properties from given force constants (10 atoms): 2 s on 4 vCPUs (AMD EPYC).", "phonopy, phonon density of states from given force constants (10 atoms): 2 s on 4 vCPUs (AMD EPYC).", "phonopy, phonon dispersion from given force constants (10 atoms): 2 s on 4 vCPUs (AMD EPYC).", "Together these used 115 vCPU-hours."]}}